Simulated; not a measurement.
{"fragment": "SiCl3N(CH3)2", "formula": "SiC2H6NCl3", "face": "tetragonal MoSi₂(112)", "about": "Part of a network of reactions for the thermal atomic layer deposition of MoSi2 on itself. The slab was cut from the crystal at rev-vdW-DF2's lattice (a = 3.215, c = 7.867 Å), and is 8.3 Å thick, with its lowest 57% of atoms held and Si outermost. In rev-vdW-DF2 it had the lowest surface energy of 19 endings of 9 low-index faces that aren't polar, each in its smallest cell, at chemical potentials midway between those of the film's equilibria with its two neighbouring solids. In rev-vdW-DF2's tests of this slab with Cl, CO and an adatom, a finer k-mesh than the energies' moved an energy of adsorption by up to 0.02 eV (1.8%), a wider cell (where the site was the same) by 0.03 eV (2.3%), and more held layers by 0.09 eV (7.4%), where the percentages are of those energies' mean size. Its outer atoms shift off their symmetric places, in patterns that lie within 0.02 eV a cell of one another. The film is taken to be this form of the crystal, though it may grow in another, or be amorphous.", "method": "Plane-wave PAW DFT. rev-vdW-DF2 made the structures and vibrations, from starts that learned potentials proposed, and r²SCAN+rVV10, optB88-vdW and RPBE are single points on those structures. optB88-vdW is close kin to rev-vdW-DF2, so their agreement shows little, and RPBE has no dispersion, so it binds large fragments too weakly. A star marks what is adsorbed. Each fragment is alone in its cell on a clean face, where a film that grows is crowded and rough. Energies are electronic, with no zero-point energy unless they say so. The slab is Mo24Si60, with its lowest 48 atoms held, in a cell of 1.24 nm² by 27.5 Å, with a dipole correction. Its k-mesh is 2×2 shifted for structures and 3×3 for energies, which are extrapolated from a Gaussian smearing of 0.2 eV. Each energy had a search for lower electronic states. rev-vdW-DF2's also tested for a magnet, and the other methods have spin only where it found one. Free molecules and solids were relaxed in rev-vdW-DF2 too, in cells and meshes of their own, and each method has one cutoff for them and the slab. Atoms count as bonded within 1.22 times the sum of their covalent radii plus 0.1 Å, and hollows of different stacking aren't told apart. Wavenumbers are with the slab held still, so by the reduced mass the stretch of a bond to one of its atoms is too low, by up to about half where that atom is much the lighter.", "search": "The learned potential PET-MAD relaxed 112 starts, which were made by bringing the free molecule down onto the face, so a form that lies behind a barrier isn't among them. It then tried 96 changes to the lowest. Another learned potential relaxed 144 more starts. DFT relaxed 4 of the proposed structures.", "known_errors": ["Against 9 binding energies of H, O and small molecules on Ru, Rh and Ir, derived from measurements, the mean absolute error was 0.33 eV (29% of the mean size) in rev-vdW-DF2, 0.49 (43%) in r²SCAN+rVV10, 0.33 (29%) in optB88-vdW and 0.29 (25%) in RPBE. In rev-vdW-DF2, all of them were too strong. RPBE's error is mostly that of NH₃ and two alkanes, which it binds too weakly or not at all. In rev-vdW-DF2, 7 differences between them of over 0.2 eV (0.61 on average) were 25% off, and 100% had the right sign. So rev-vdW-DF2 missed our pass mark (0.2 eV and 25%, with differences under 50% off and 85% right in sign). Trends between faces are barely tested. No measured case had a halogen, a precursor or a large ligand, or was on Mo or a compound.", "A random 75 early fragments were searched again, about three times as hard and from another seed. In rev-vdW-DF2 that found a state over 0.1 eV lower (3% of a mean formation energy) in 6 of them, by at most 0.8 eV. The larger ones among them had had about 50 to 65 starts on PET-MAD, where later ones have 112."], "adsorption_energy_eV": {"reaction": "SiCl3N(CH3)2(g) → SiCl3N(CH3)2*", "rev-vdW-DF2": -0.96, "r²SCAN+rVV10": -1.04, "optB88-vdW": -1.04, "RPBE": 0.36, "range": "1.40 eV, 165% of their mean size (0.08 eV without RPBE)", "signs": "differ, but only by RPBE's"}, "formation_energy_eV": {"reaction": "2 CH4(g) + NH3(g) + SiH4(g) + 3 HCl(g) → SiCl3N(CH3)2* + 6 H2(g)", "rev-vdW-DF2": -2.05, "r²SCAN+rVV10": -2.05, "optB88-vdW": -2.26, "RPBE": 0.17, "range": "2.43 eV, 149% of their mean size (0.21 eV without RPBE)", "signs": "differ, but only by RPBE's"}, "desorption": {"about": "Whole, by detailed balance with an ideal gas, assuming that every collision sticks with no barrier, on 15 sites a nm². It may react sooner. The adsorbate's atoms vibrate harmonically on a rigid slab, with imaginary modes and those under 50 cm⁻¹ raised to that, which understates the entropy of what is loosely bound.", "°C": [200, 300, 400], "rev-vdW-DF2_zero_point_change_on_adsorbing_eV": 0.03, "free_energy_of_adsorption_at_10_Pa_eV": {"rev-vdW-DF2": [0.49, 0.78, 1.07], "r²SCAN+rVV10": [0.41, 0.7, 0.99], "optB88-vdW": [0.41, 0.7, 0.98]}, "log10_rate_constant_per_s": {"rev-vdW-DF2": [9.0, 10.6, 11.7], "r²SCAN+rVV10": [8.2, 9.9, 11.1], "optB88-vdW": [8.1, 9.9, 11.1], "range": [0.9, 0.7, 0.6]}, "unbound_at_this_structure_or_too_weakly_bound_for_a_rate_in": ["RPBE"]}, "in_rev-vdW-DF2": {"bonded": "N to 1 Si", "bonds_to_the_slab_Å": {"N5–Si(s)": [2.19]}, "own_bonds_Å": {"C1–N5": 1.5, "N5–C6": 1.5, "N5–Si10": 1.79, "Si10–Cl11": 2.03, "Si10–Cl12": 2.05, "Si10–Cl13": 2.03}, "bader_charge_e": -0.03, "bader_charges_e": {"C1": 0.25, "N5": -1.46, "C6": 0.24, "Si10": 2.9, "Cl11": -0.74, "Cl12": -0.73, "Cl13": -0.73}, "work_function_eV": {"clean": 4.58, "with_it": 3.85}, "largest_move_of_a_slab_atom_Å": 0.06, "wavenumbers_cm-1": "26 37 42 69 69 89 132 160 186 190 210 225 248 258 320 333 417 446 579 611 637 865 981 1073 1084 1139 1205 1379 1405 1419 1427 1439 1444 2928 2932 3000 3001 3034 3038", "poses_and_their_eV_above_it_on_the_structures_mesh": [["N to 1 Si", 0.0], ["N to 1 Si", 0.05], ["no bond to the slab", 0.32]], "structure_Å": "C1 0.00 0.00 2.54; H2 0.20 0.22 3.60; H3 0.62 0.65 1.90; H4 0.25 -1.04 2.31; N5 -1.44 0.28 2.22; C6 -1.74 1.71 2.54; H7 -1.08 2.34 1.92; H8 -1.55 1.91 3.60; H9 -2.78 1.94 2.28; Si10 -2.52 -0.82 3.15; Cl11 -2.07 -2.75 2.74; Cl12 -2.16 -0.50 5.15; Cl13 -4.46 -0.36 2.78; Si(s) -1.51 0.16 0.03"}, "run_times": ["a search for a fragment's poses with the learned potential PET-MAD (97 atoms): 955 s on 16 vCPUs (AMD EPYC).", "relaxations with a learned potential, and not DFT (97 atoms): 37 s on one shared H100.", "rev-vdW-DF2 relaxation of a slab, 5 runs (84 to 97 atoms): 23 to 221 s each on 16 vCPUs (AMD EPYC).", "rev-vdW-DF2 single point on a slab, with a search for lower electronic states, 3 runs (84 to 97 atoms): 18 to 323 s each on 16 vCPUs (AMD EPYC).", "r²SCAN+rVV10 single point on a slab, with a search for lower electronic states, 2 runs (84 to 97 atoms): 123 to 204 s each on 16 vCPUs (AMD EPYC).", "optB88-vdW single point on a slab, with a search for lower electronic states, 2 runs (84 to 97 atoms): 34 to 73 s each on 16 vCPUs (AMD EPYC).", "RPBE single point on a slab, with a search for lower electronic states, 2 runs (84 to 97 atoms): 23 to 62 s each on 16 vCPUs (AMD EPYC).", "rev-vdW-DF2 force constants of an adsorbate by finite differences in the DFT code, 3 runs (97 atoms): 403 to 525 s each on 16 vCPUs (AMD EPYC)."]}